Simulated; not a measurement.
{"formula": "Ba2PtZrO6", "space_group": "Fm-3m", "property": "point defect", "of": {"defect": "K on Ba's site"}, "method": {"name": "r²SCAN supercell at one k-point, searched from several starting structures in PBEsol, relaxed in VASP, given its energies by single points in our DFT code, corrected for its size, and set against HSE06's band edges", "program": "VASP 6.6.1 for the supercells' structures, with our DFT code for their energies, our DFT code for the band edges and the permittivity, and pydefect 0.10.1 for the correction", "known_error": "Twenty-four acceptors' levels were 0.26 eV from measured ones on average, and mostly too deep; formation energies were 0.5 eV off for Schottky and Frenkel pairs, nearly all in halides, and a like calculation of neutral oxygen vacancies was 0.8 eV off. All those tests but the oxygen vacancies' had VASP's energies for the supercells, and not our DFT code's. The cells weren't relaxed again in our DFT code, which would usually change the energies only slightly."}, "notes": ["Charges from +1 to −1 were calculated, in a supercell of 60 atoms whose images lie 10.1 Å apart. There, at one mean-value k-point, away from Γ, VASP relaxed nine defect structures with PBEsol, and then, with r²SCAN, the best at each charge that the defect held. A relaxation stops, often at its first step in the second functional, once it is predicted to gain under 4 meV more in the first or 8 meV in the second, and that gain is counted. One that runs out of steps may have up to 50 meV left. The size correction (after Kumagai and Oba) uses a static permittivity of 19.7.", "Only the nearest neighbours are listed, so longer bonds may be left out. In such a compound of Pt, HSE06's gap may be too wide as well as too narrow, and the levels' depths err with it. The edges' error also passes into the formation energies of charged states, and of those with a shallow or localised carrier.", "The remaining notes are on the crystal's structure and ground state.", "In our tests on compounds of Rh, Ir, Pd, Pt or Au with oxygen or a halogen, the gap in r²SCAN was typically 30 to 50% narrower than HSE06's, which may itself be too wide.", "With spin–orbit coupling a gap in r²SCAN is usually too narrow, so it needn't be nearer the real one than the gap without."], "caution": "Some of these results are doubtful; see the notes after them.", "structure": {"cell": {"a": 8.211}, "sites": [["Ba", "8c", 0.25, 0.25, 0.25], ["Pt", "4a", 0, 0, 0], ["Zr", "4b", 0.5, 0.5, 0.5], ["O", "24e", 0.2464, 0, 0]], "relaxed_in": "r²SCAN", "starting_structure": "a calculated one from the Alexandria database"}, "values": {"host_band_gap_eV": 3.31, "stable_charges": [-1], "further_charges_may_be_stable": true, "transition_levels": [], "formation_energy_with_fermi_level_at_valence_band_top_eV": {"-1": 1.51}, "formation_energy_with_fermi_level_in_mid_gap_eV": -0.14, "growth_for_these_energies": {"favours_the_defect": "most", "chemical_potentials_from_elements_at_0_K_eV": {"K": -2.16, "Ba": -5.58}, "in_equilibrium_with": ["O₂ gas at 1000 K and 1 bar", "elemental Pt", "solid BaZrO₃ from the Materials Project", "solid K₃Pt₂O₄ from the Materials Project"]}}, "ground_state": {"method": "r²SCAN", "program": "our DFT code", "energy_above_hull_meV_per_atom": 0, "magnetic_order": "none"}, "notes_on_the_results": {"notes": ["Aligned by the mean electrostatic potential, HSE06's valence-band top lies 0.90 eV below r²SCAN's, and its conduction-band bottom 0.47 eV above r²SCAN's, whose gap is 1.95 eV with the supercell's settings. These values leave out spin–orbit coupling, which narrows the ground state's gap by 0.12 eV. Unless it is said below, a deep level stays put while those edges move, so its depth changes by that edge's shift.", "The formation energies and levels are from single points in our DFT code with r²SCAN, at the same k-point, on the structures that VASP relaxed: the perfect cell's and the defect's at charges of +1 and −1, and also as the trapped hole distorts it. The elements' energies are our DFT code's too, as the chemical potentials are. The structures, the spins, the orbitals that decide which states count and the relaxation that follows a capture are VASP's. So are r²SCAN's own gap and band edges above, and the energy by which the perfect crystal traps a carrier, which therefore compares only roughly with the energies here.", "It isn't known whether the defect can turn positive.", "At a charge of −1, it has 12 O at 2.94 Å, 4 Zr at 3.51 Å and 4 Pt at 3.56 Å, where Ba had 12 O at 2.90 Å, 4 Pt at 3.56 Å and 4 Zr at 3.56 Å. At a charge of 0 the defect has the localised hole. 43% of its orbital is on one Pt, with 34% in all on four O nearby. The Pt's 6 bonds to O, of 2.03 Å, shorten by between 0.00 and 0.06 Å.", "The following capture's numbers are only for information, and aren't settled, since the energy of one of its two charges isn't. At a charge of 0 the defect can capture an electron from the conduction-band bottom, which frees 2.91 eV. The atoms then move, by 1.4 amu^½ Å in mass-weighted distance, and give 0.67 eV to phonons, so the emission peaks at 2.24 eV. Of that relaxation, 0.29 eV is the correction for the cell's size, mostly for the ions' polarisation beyond it. The motion and its forces are only those within the cell. By the forces that set off that motion, the phonons' mean energy is 77 meV, and so the Huang–Rhys factor is 8.7. That makes the band 0.54 eV wide at half its height in the cold, and 0.56 eV at 300 K. The two states' parabolas cross 1.9 eV up, which is the classical barrier to capture without light. Any error in HSE06's gap passes into these energies.", "A hole traps itself beside it by 0.38 eV, and in the perfect crystal by perhaps 0.27 eV, both by VASP, so the defect hardly binds it, and the energy and levels at a charge of 0 aren't counted.", "These numbers aren't settled, and are only for information. With the Fermi level at the valence-band top, the formation energy came out at 2.88 eV at a charge of +1 and 1.11 eV at 0. A localised carrier's energy is from an orbital of the distorted cell without it, and moves with its band edge from r²SCAN to HSE06. Counted from the valence-band top, the runs put the level (0/−1) at 0.40 eV.", "O₂ is taken as no richer than at 1000 K and 1 bar, and all else is at 0 K. With the Fermi level less than 1.80 eV below the conduction-band bottom its energy is below zero, so it would form until it had pushed the Fermi level back."]}, "run_times": {"this_property": ["Our DFT code, HSE06 single point (10 atoms, 4×4×4 k-mesh): 10 s on 16 vCPUs (AMD EPYC).", "Our DFT code, r²SCAN single point with band energies (10 atoms, 5×5×5 k-mesh, bands at 4 k-points): 10 s on 4 vCPUs (Intel Xeon).", "Our DFT code, r²SCAN DFPT Γ-point phonons, permittivity and Born charges with their ground state (10 atoms, 5×5×5 k-mesh, further k-points of its own for the field's response): 25 s on 16 vCPUs (AMD EPYC).", "pydefect, finite-size charge corrections, 14 runs: 2 to 3 s each on 4 vCPUs, summing to 35 s.", "Our DFT code, r²SCAN single point, 4 runs (60 atoms, 1 k-point): from 22 s (charged cell) to 2.5 min on 4 vCPUs (Intel Xeon), summing to 3.7 min.", "Our DFT code, r²SCAN single point with band energies (10 atoms, 5×5×5 k-mesh, bands at 16 k-points): 15 s on 4 vCPUs (Intel Xeon).", "Its runs, timed or not, include those on the perfect crystal, and any on an element, but not those behind its hull of competing phases."]}}